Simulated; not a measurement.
{"fragment": "SiI2N(CH3)2", "formula": "SiC2H6NI2", "face": "tetragonal WSi₂(112)", "about": "Part of a network of reactions for the thermal atomic layer deposition of WSi2 on itself. The slab was cut from the crystal at rev-vdW-DF2's lattice (a = 3.226, c = 7.858 Å), and is 8.4 Å thick, with its lowest 57% of atoms held and Si outermost. In rev-vdW-DF2 it had the lowest surface energy of 19 endings of 9 low-index faces that aren't polar, each in its smallest cell, at chemical potentials midway between those of the film's equilibria with its two neighbouring solids. In rev-vdW-DF2's tests of this slab with Cl, CO and an adatom, a finer k-mesh than the energies' moved an energy of adsorption by up to 0.005 eV (0.3%), a wider cell (where the site was the same) by 0.04 eV (2.4%), and more held layers by 0.09 eV (5.5%), where the percentages are of those energies' mean size. Its outer atoms shift off their symmetric places, in patterns that lie within 0.02 eV a cell of one another. The film is taken to be this form of the crystal, though it may grow in another, or be amorphous.", "method": "Plane-wave PAW DFT. rev-vdW-DF2 made the structures and vibrations, from starts that learned potentials proposed, and r²SCAN+rVV10, optB88-vdW and RPBE are single points on those structures. optB88-vdW is close kin to rev-vdW-DF2, so their agreement shows little, and RPBE has no dispersion, so it binds large fragments too weakly. A star marks what is adsorbed. Each fragment is alone in its cell on a clean face, where a film that grows is crowded and rough. Energies are electronic, with no zero-point energy unless they say so. The slab is W24Si60, with its lowest 48 atoms held, in a cell of 1.24 nm² by 25 Å, with a dipole correction. Its k-mesh is 2×2 shifted for structures and 3×3 for energies, which are extrapolated from a Gaussian smearing of 0.2 eV. Each energy had a search for lower electronic states. rev-vdW-DF2's also tested for a magnet, and the other methods have spin only where it found one. Free molecules and solids were relaxed in rev-vdW-DF2 too, in cells and meshes of their own, and each method has one cutoff for them and the slab. Atoms count as bonded within 1.22 times the sum of their covalent radii plus 0.1 Å, and hollows of different stacking aren't told apart. Wavenumbers are with the slab held still, so by the reduced mass the stretch of a bond to one of its atoms is too low, by up to about half where that atom is much the lighter.", "search": "The learned potential PET-MAD relaxed 112 starts, which were made by docking it at random sites. It then tried 96 changes to the lowest. Another learned potential relaxed 144 more starts. DFT relaxed 4 of the proposed structures.", "known_errors": ["Against 9 binding energies of H, O and small molecules on Ru, Rh and Ir, derived from measurements, the mean absolute error was 0.33 eV (29% of the mean size) in rev-vdW-DF2, 0.49 (43%) in r²SCAN+rVV10, 0.33 (29%) in optB88-vdW and 0.29 (25%) in RPBE. In rev-vdW-DF2, all of them were too strong. RPBE's error is mostly that of NH₃ and two alkanes, which it binds too weakly or not at all. In rev-vdW-DF2, 7 differences between them of over 0.2 eV (0.61 on average) were 25% off, and 100% had the right sign. So rev-vdW-DF2 missed our pass mark (0.2 eV and 25%, with differences under 50% off and 85% right in sign). Trends between faces are barely tested. No measured case had a halogen, a precursor or a large ligand, or was on Mo or a compound.", "A random 75 early fragments were searched again, about three times as hard and from another seed. In rev-vdW-DF2 that found a state over 0.1 eV lower (3% of a mean formation energy) in 6 of them, by at most 0.8 eV. The larger ones among them had had about 50 to 65 starts on PET-MAD, where later ones have 112."], "first_starts_that_became_something_else_on_PET-MAD": {"SiIN(CH3)2* + I*": 27, "SiN(CH3)2* + 2 I*": 4, "N(CH3)2* + SiI2*": 1, "N(CH3)2* + 2 I* + Si*": 1}, "formation_energy_eV": {"reaction": "2 CH4(g) + NH3(g) + SiH4(g) + 2 HI(g) → SiI2N(CH3)2* + 5.5 H2(g)", "rev-vdW-DF2": -2.0, "r²SCAN+rVV10": -1.96, "optB88-vdW": -2.03, "RPBE": 0.3, "range": "2.33 eV, 148% of their mean size (0.07 eV without RPBE)", "signs": "differ, but only by RPBE's"}, "in_rev-vdW-DF2": {"bonded": "N to 1 Si; Si to 1 Si and 1 W; I to 1 Si", "bonds_to_the_slab_Å": {"N5–Si(s)": [1.95], "Si10–W(s)": [2.49], "Si10–Si(s)": [2.63], "I11–Si(s)": [3.02]}, "own_bonds_Å": {"C1–N5": 1.49, "N5–C6": 1.48, "N5–Si10": 1.94, "Si10–I11": 2.65, "Si10–I12": 2.53}, "bader_charge_e": -0.48, "bader_charges_e": {"C1": 0.27, "N5": -1.5, "C6": 0.29, "Si10": 1.1, "I11": -0.37, "I12": -0.44}, "work_function_eV": {"clean": 4.63, "with_it": 4.05}, "d_band_centre_of_the_bonded_atoms_when_clean_eV": -0.31, "largest_move_of_a_slab_atom_Å": 0.34, "poses_and_their_eV_above_it_on_the_structures_mesh": [["N to 1 Si; Si to 2 Si and 1 W", 0.0], ["N to 1 Si; Si to 1 Si and 1 W; I to 1 Si", 0.0]], "structure_Å": "C1 0.00 0.00 2.36; H2 0.89 0.11 1.72; H3 0.26 0.28 3.39; H4 -0.33 -1.05 2.34; N5 -1.11 0.87 1.88; C6 -2.30 0.65 2.73; H7 -3.14 1.26 2.37; H8 -2.08 0.92 3.77; H9 -2.58 -0.42 2.67; Si10 -0.49 2.64 1.38; I11 1.63 3.16 2.87; I12 -2.10 4.07 2.71; Si(s) -1.41 0.62 -0.03; W(s) -0.11 2.56 -1.08; Si(s) 2.00 3.93 -0.02"}, "run_times": ["a search for a fragment's poses with the learned potential PET-MAD (96 atoms): 674 s on 16 vCPUs (Intel Xeon).", "relaxations with a learned potential, and not DFT (96 atoms): 22 s on one shared H100.", "rev-vdW-DF2 relaxation of a slab, 5 runs (84 to 96 atoms): 26 to 403 s each on 16 vCPUs (AMD EPYC, Intel Xeon).", "rev-vdW-DF2 single point on a slab, with a search for lower electronic states, 4 runs (84 to 96 atoms): 16 to 338 s each on 16 vCPUs (AMD EPYC).", "r²SCAN+rVV10 single point on a slab, with a search for lower electronic states, 2 runs (84 to 96 atoms): 82 to 115 s each on 16 vCPUs (AMD EPYC).", "optB88-vdW single point on a slab, with a search for lower electronic states, 2 runs (84 to 96 atoms): 29 to 78 s each on 16 vCPUs (AMD EPYC, Intel Xeon).", "RPBE single point on a slab, with a search for lower electronic states, 2 runs (84 to 96 atoms): 19 to 54 s each on 16 vCPUs (AMD EPYC, Intel Xeon).", "rev-vdW-DF2 force constants of an adsorbate by finite differences in the DFT code, 2 runs (96 atoms): 460 to 626 s each on 16 vCPUs (AMD EPYC, Intel Xeon)."]}